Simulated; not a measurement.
{"step": "CH3CH2I* → C2H5* + I*", "covered_by": "F*, 12 in the cell, or 10.7 a nm²", "face": "Mo(110)", "about": "Part of a network of reactions for the thermal atomic layer deposition of Mo on itself. The slab was cut from the crystal at rev-vdW-DF2's lattice (a = 3.149 Å), and is 6.7 Å thick, with its lowest 50% of atoms held. In rev-vdW-DF2's tests of this slab with Cl, CO and an adatom, a finer k-mesh than the energies' moved an energy of adsorption by up to 0.03 eV (1.5%), a wider cell (where the site was the same) by 0.02 eV (0.8%), and more held layers by 0.02 eV (0.9%), where the percentages are of those energies' mean size. ", "method": "Plane-wave PAW DFT in our DFT code. rev-vdW-DF2 made the structures and vibrations, from starts that learned potentials proposed, and r²SCAN+rVV10, optB88-vdW and RPBE are single points on those structures. optB88-vdW is close kin to rev-vdW-DF2, so their agreement shows little. RPBE has no dispersion, so it binds large fragments too weakly, to the slab and to each other. A star marks what is adsorbed. Energies are electronic, with no zero-point energy unless they say so. PET-MAD ran with D3 dispersion. The slab is Mo64, with its lowest 32 atoms held, in a cell of 1.12 nm² by 25 Å, with a dipole correction. Its k-mesh is 2×2 shifted for structures and 3×3 for energies, which are extrapolated from a Gaussian smearing of 0.2 eV. Each energy had a search for lower electronic states. rev-vdW-DF2's also tested for a magnet, and the other methods have spin only where it found one. In a bond or a structure the slab's atoms are marked (s) and the layer's (l), and z is from the slab's highest atom under the layer alone. Atoms count as bonded within 1.22 times the sum of their covalent radii plus 0.1 Å, and hollows of different stacking aren't told apart. Wavenumbers are with the slab held still, so by the reduced mass the stretch of a bond to one of its atoms is too low, by up to about half where that atom is much the lighter. The layer is held still too, so the stretch of a heavy atom's bond to one of its light atoms can be several times too low. The layer's copies are spectators, and whatever the equation names is added to them. Every structure has that same count, which stay whole on the slab but are arranged anew, and its energy is taken against the layer alone, as its own search arranged it, which needn't be the lowest way. What is added can squeeze the spectators into the rest of a small cell, which can cost more than on a wide face at this coverage. Only a metal atom that is added, bare or in a complex, may bond to spectators, and not if one of its ligands is their like. Any other bond to one counts as another species, and so as another step. Whether such a layer would form, or last at a process's temperature, isn't tested here. Each reactant and product is at its lowest found, in a cell of its own with the whole layer.", "the_layer_alone_in_rev-vdW-DF2": {"copies_by_their_bonds": {"F to 3 Mo": 8, "F to 2 Mo": 4}}, "search": "The learned potential PET-MAD began 18 scans and 40 guesses with the bonds half made, tried tops in 112 further arrangements of the spectators, and refined the lowest. DFT tried 3 of its lowest paths, and a lower one may exist. Moves between sites, of the spectators too, are taken to be faster than the step.", "known_errors": ["Against 15 barriers of small molecules on Ru, Rh, Ir and NiAl, derived from measurements (three are those of functionals that match molecular beams, one of them RPBE), the mean absolute error was 0.41 eV (46% of the mean size) in rev-vdW-DF2, 0.50 (55%) in r²SCAN+rVV10, 0.35 (39%) in optB88-vdW and 0.16 (18%) in RPBE. On average rev-vdW-DF2 put the 7 from the gas 0.56 eV (77%) too low, the 5 splittings on the surface 0.29 eV (31%) too low and the 3 recombinations 0.28 eV (22%) too high. In rev-vdW-DF2, 29 differences between them of over 0.2 eV (0.87 on average) were 58% off, and 86% had the right sign. So rev-vdW-DF2 missed our pass mark (0.2 eV and 25%, with differences under 50% off and 85% right in sign). RPBE met it. Trends between faces are barely tested. No measured case had a halogen, a precursor or a large ligand, or was on Mo or a silicide.", "That check is of clean faces. Among spectators only two values were checked, water's binding among O on Ru and CO's barrier to burning among O on Rh (with 0.44 of a layer, against the measured 0.5), and the mean absolute error was 0.18 eV (20% of the mean size) in rev-vdW-DF2, 0.33 (37%) in r²SCAN+rVV10, 0.18 (21%) in optB88-vdW and 0.27 (30%) in RPBE. These are too few for a pass.", "A lower arrangement may exist. A fragment that is no step's reactant has seldom had such a start.", "Of 161 random states and tops on covered faces, a search twice as long from another seed found one lower by over 0.1 eV for 29 (18%), by 1.12 eV at most, and only a higher one for 25. It found one for 1 of the 2 that had none.", "In 14 random cases with no spin in the narrower cells, VASP's r²SCAN+rVV10 gave the saddles' heights over their two ends within 0.008 eV of this program's on average (1.0% of their mean size), and 0.04 eV at worst."], "outcome": "The top is a saddle that was converged on DFT's forces, with a negative curvature along its mode. DFT relaxations from its two sides gave the structures before and after it. Those could stop at 0.05 eV/Å, so either may be a shelf and no true minimum.", "top_above_the_reactants_eV": {"covered": {"rev-vdW-DF2": 0.22, "r²SCAN+rVV10": 0.21, "optB88-vdW": 0.25, "RPBE": 0.37, "range": "0.16 eV, 61% of their mean size (0.04 eV without RPBE)"}, "clean": {"rev-vdW-DF2": 0.25, "r²SCAN+rVV10": 0.24, "optB88-vdW": 0.26, "RPBE": 0.31}}, "top_above_the_free_molecule_eV": {"covered": {"rev-vdW-DF2": -0.78, "r²SCAN+rVV10": -0.92, "optB88-vdW": -0.82, "signs": "differ, but only by RPBE's"}, "clean": {"rev-vdW-DF2": -1.16, "r²SCAN+rVV10": -1.31, "optB88-vdW": -1.15, "RPBE": -0.24}}, "top_above_the_products_eV": {"covered": {"rev-vdW-DF2": 1.85, "r²SCAN+rVV10": 2.04, "optB88-vdW": 1.73, "RPBE": 1.62, "range": "0.42 eV, 23% of their mean size (0.31 eV without RPBE)"}, "clean": {"rev-vdW-DF2": 2.32, "r²SCAN+rVV10": 2.55, "optB88-vdW": 2.22, "RPBE": 2.0}}, "reaction_energy_eV": {"covered": {"rev-vdW-DF2": -1.63, "r²SCAN+rVV10": -1.83, "optB88-vdW": -1.48, "RPBE": -1.25, "range": "0.58 eV, 37% of their mean size (0.35 eV without RPBE)", "signs": "agree"}, "clean": {"rev-vdW-DF2": -2.07, "r²SCAN+rVV10": -2.31, "optB88-vdW": -1.96, "RPBE": -1.69}}, "rise_of_the_top_from_the_clean_face_eV": {"rev-vdW-DF2": 0.38, "r²SCAN+rVV10": 0.39, "optB88-vdW": 0.33, "signs": "agree"}, "rates": {"about": "By transition-state theory, at kT/h over the highest in free energy of the top and the two sides, with no tunnelling, diffusion or count of equivalent paths. Where two fragments meet, a constant is per site, and is to be multiplied by both coverages. The adsorbate's atoms vibrate harmonically on a rigid slab, with imaginary modes and those under 50 cm⁻¹ raised to that, which understates the entropy of what is loosely bound. They leave out the layer's own vibrations and the entropy of its arrangements.", "°C": [200, 300, 400], "forward": {"rev-vdW-DF2_zero_point_change_to_the_top_eV": -0.13, "rev-vdW-DF2_prefactor_over_the_top_at_300_°C_per_s": "2.5e+12", "log10_rate_constant_per_s": {"rev-vdW-DF2": [11.4, 11.6, 11.8], "r²SCAN+rVV10": [11.5, 11.7, 11.9], "optB88-vdW": [11.1, 11.4, 11.6], "RPBE": [9.8, 10.3, 10.6], "range": [1.7, 1.4, 1.3], "range_without_RPBE": [0.4, 0.3, 0.3]}}, "backward": {"rev-vdW-DF2_zero_point_change_to_the_top_eV": -0.09, "rev-vdW-DF2_prefactor_over_the_top_at_300_°C_per_s": "4.0e+13", "log10_rate_constant_per_s": {"rev-vdW-DF2": [-5.3, -1.9, 0.5], "r²SCAN+rVV10": [-7.3, -3.6, -1.0], "optB88-vdW": [-4.0, -0.9, 1.3], "RPBE": [-2.8, 0.1, 2.2], "range": [4.5, 3.7, 3.2], "range_without_RPBE": [3.3, 2.7, 2.3]}}, "from_the_gas": {"about": "Of an ideal gas that is trapped at every collision, and then either leaves or takes this step, on 15 sites a nm². It assumes a free way to where the path begins, which may be a ready hole in the layer, so the real chance may be orders of magnitude lower.", "collisions_per_site_and_s_at_10_Pa": [6500.0, 5900.0, 5400.0], "log10_chance_per_collision_if_the_way_in_is_free": {"rev-vdW-DF2": [0.0, 0.0, 0.0], "r²SCAN+rVV10": [0.0, 0.0, 0.0], "optB88-vdW": [0.0, 0.0, 0.0], "RPBE": [-6.6, -6.0, -5.6], "range": [6.6, 6.0, 5.6], "range_without_RPBE": [0.0, 0.0, 0.0]}}}, "in_rev-vdW-DF2": {"apart": {"CH3CH2I*": "I to 3 Mo", "C2H5*": "C to 2 Mo; C to 1 Mo; H to 1 Mo", "I*": "I to 3 Mo"}, "along_the_path": {"before": {"eV_against_the_top_on_the_structures_mesh": -0.24, "parting_C5–I8_Å": 2.31, "bonded": "I to 3 Mo"}, "top": {"eV_against_the_top_on_the_structures_mesh": 0.0, "parting_C5–I8_Å": 2.99, "bonded": "I to 3 Mo"}, "after": {"eV_against_the_top_on_the_structures_mesh": -0.88, "parting_C5–I8_Å": 3.98, "bonded": "H to 3 Mo; I to 4 Mo"}}, "at_the_top": {"bonds_to_the_slab_Å": {"I8–Mo(s)": [2.83, 2.91, 2.97]}, "own_bonds_Å": {"C1–H2": 1.21, "C1–H3": 1.1, "C1–H4": 1.1, "C1–C5": 1.43, "C5–H6": 1.09, "C5–H7": 1.09}, "bader_charge_e": -0.11, "bader_charges_e": {"C1": -0.02, "H2": -0.03, "H3": 0.08, "H4": 0.05, "C5": -0.07, "H6": 0.05, "H7": 0.06, "I8": -0.23}, "work_function_eV": {"the_layer_alone": 5.59, "with_it": 4.85}, "wavenumbers_cm-1": "80i 52 54 68 118 128 154 252 409 574 736 832 882 1025 1161 1170 1332 1405 1456 1764 2973 3054 3061 3163", "to_the_nearest_spectators_Å": ["H3–F(l) 2.36", "H4–F(l) 2.57", "I8–F(l) 3.35"], "structure_Å": "C1 0.00 0.00 3.21; H2 -0.02 0.19 2.01; H3 0.92 -0.59 3.26; H4 -0.90 -0.61 3.37; C5 0.05 1.21 3.96; H6 -0.83 1.57 4.50; H7 1.00 1.70 4.17; I8 -0.66 3.60 2.32; Mo(s) -1.81 2.70 -0.10; Mo(s) 0.75 2.74 -0.08; Mo(s) -0.11 5.25 -0.09; F(l) 2.50 -0.97 1.54; F(l) -2.55 -0.65 1.39; F(l) 1.94 1.73 1.34"}}, "notes": ["Past the top further bonds part, to give C2H4* + H* + I*, so the path doesn't end at the equation's products."], "doubts": ["The barrier to getting through the layer from the gas has no estimate here, and may be what limits this step."], "run_times": ["a search for a fragment's layers with the learned potential PET-MAD (90 atoms): 5,253 s on 16 vCPUs (AMD EPYC).", "anneals by molecular dynamics, and relaxations with a learned potential, and not DFT (76 atoms): 202 s on one shared H100.", "relaxations with a learned potential, and not DFT (76 atoms): 2 s on one shared H100.", "rev-vdW-DF2 relaxation of a slab in our DFT code, 5 runs (76 atoms): 44 to 76 s each on 16 vCPUs (AMD EPYC).", "rev-vdW-DF2 single point on a slab in our DFT code, with a search for lower electronic states, 4 runs (76 to 84 atoms): 30 to 991 s each on 16 vCPUs (AMD EPYC, Intel Xeon).", "a search for a fragment's poses with the learned potential PET-MAD (72 atoms): 280 s on 16 vCPUs (AMD EPYC).", "a search for a step's saddles with the learned potential PET-MAD, 2 runs (72 to 84 atoms): 686 to 1,915 s each on 16 vCPUs (AMD EPYC).", "a search for a fragment's poses among spectators with the learned potential PET-MAD (84 atoms): 322 s on 16 vCPUs (AMD EPYC).", "rev-vdW-DF2 search for a saddle and its ends in our DFT code, with the learned potential PET-MAD choosing the steps (84 atoms): 2,521 s on 16 vCPUs (Intel Xeon).", "r²SCAN+rVV10 single point on a slab in our DFT code, with a search for lower electronic states, 2 runs (76 to 84 atoms): 131 to 184 s each on 16 vCPUs (AMD EPYC).", "optB88-vdW single point on a slab in our DFT code, with a search for lower electronic states, 2 runs (76 to 84 atoms): 52 to 75 s each on 16 vCPUs (AMD EPYC).", "RPBE single point on a slab in our DFT code, with a search for lower electronic states, 2 runs (76 to 84 atoms): 62 to 64 s each on 16 vCPUs (AMD EPYC).", "rev-vdW-DF2 force constants of an adsorbate by finite differences in our DFT code, 2 runs (84 atoms): 515 to 668 s each on 16 vCPUs (Intel Xeon)."]}